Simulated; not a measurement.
{"property": "binding energies and charge levels of a defect pair", "host": "4H-SiC", "formula": "SiC", "space_group": "P6_3mc", "defect": "Ti on a site of Si next to an interstitial F", "symbol": "Ti_Si–F_i", "method": "The defects' values and the gaps are calculated by DFT, and not measured. The main ones are the hybrid HSE06's, with r²SCAN's beside them where those were obtained. The program is the DFT code, a plane-wave PAW code, at 420 eV, with one mean-value k-point in each supercell. In every functional the cell is held at r²SCAN's lattice, and the host's sites and the distances between them are r²SCAN's. At each charge r²SCAN relaxed many starts in the small cell (sites, bonds made or broken, spins and random moves), and the best of those in the main cell. HSE06 then relaxed the best few at the charges that might be stable, with further starts where a carrier might settle on one atom. In the main cell the lowest states' energies add r²SCAN's change from that k-point to a 2×2×2 mesh. Charged cells have Kumagai and Oba's correction (Phys. Rev. B 89, 195205), by our own code, with the static permittivity. Band edges are the perfect crystal's in the same functional, a hybrid's from a coarse mesh plus r²SCAN's change to a fine one, and they aren't shifted to the measured gap. As a check of the size, r²SCAN's lowest structures were relaxed again in the large cell. There is no spin–orbit coupling, dispersion term or vibrational energy. Each run's spin is collinear and fixed. Open shells with no net spin were tried only on dangling bonds in a covalent crystal, or where some moments had turned over by themselves. Holes on separate anions were mostly tried only with parallel spins, so their net spin is undecided.", "known_error": "Against 60 measured levels of pairs, most of them in Si and none a deep one in an oxide, this method's HSE06 missed by 0.09 eV on average and by at most 0.42, so close levels or spins may be in the wrong order, and 14 of the 60 came out metastable or at or beyond a band's edge. Against 18 measured binding energies HSE06 missed by 0.21 eV on average and by at most 0.74, nearly always binding too strongly. Other functionals' values weren't checked against measurements. Levels in wide-gap oxides and nitrides are probably less sure, since they move with the share of exact exchange. The large cell moved about 95% of r²SCAN's levels and bindings by 0.09 eV or less, though it tends to move a layered host's further. Searching 61 defects again, with three times the random moves, found a lower state in HSE06 for 5 of them, by 0.2 to 0.5 eV, and at 7 of 183 stable charges.", "definitions": "The two parts are nearest neighbours of their kinds of site, and an interstitial lies beside its partner or on an atom beside it. A binding energy is the separate parts' energy less the pair's, so it's positive where they attract. At a fixed charge the parts share it in the cheapest way that their counted states allow, which may leave a hole (h⁺) or an electron (e⁻) to the crystal. At a given Fermi level each has its own stable charge, and electrons come and go at that level. A neutral defect is the lowest of its neutral state and its charged ones with their carriers given to the crystal, at the band's edge or self-trapped. Each charge has the lowest sites, shape and spin that were found for it, so a level may join states on unlike sites. Levels are thermodynamic. Stable charges, structures and unlabelled values are HSE06's. A level at or just beyond an edge is of a localised state, and may lie inside the real gap, above all where HSE06's is too narrow. Another functional's values are for the same charges, from its own valence band, and may lie outside its own gap. They're left out where no such state was obtained in it, or its lowest isn't counted. A state isn't counted if a carrier has over 30% of its weight spread on the far half of the atoms, so shallow, hydrogen-like levels are missing, and such a donor or acceptor shows as charged across the gap. Nor is one in which the host breaks down at an extreme charge, by joining its anions with more holes than the parts bring or by further atoms leaving their sites, though most that have a milder charge's shape do count, as do most pairs with v_O at +2. Such states weren't searched in full. A state's energy is its cell's less the perfect cell's, with its electrons exchanged at the valence band's top and no reservoir for its atoms. Its nearest atoms are in Å from its middle. An atom's moment is the spin in its share of the cell, which can be a neighbour's dangling bond's. A small v is a vacancy.", "notes_with_values_in_HSE06_unless_they_name_another_method": [], "band_gap_eV": {"HSE06": 3.14, "r2SCAN": 2.6}, "binding_energies": {"at_fixed_charge": [{"reaction": "Ti_Si(0) + F_i(+1) → Ti_Si–F_i(+1)", "binding_eV": {"HSE06": 1.29, "r2SCAN": 1.28, "r2SCAN_in_the_large_cell": 1.29}}, {"reaction": "Ti_Si(0) + F_i(-1) → Ti_Si–F_i(-1)", "binding_eV": {"HSE06": 0.66, "r2SCAN": 0.67, "r2SCAN_in_the_large_cell": 0.68}}], "by_fermi_level_in_HSE06": [{"fermi_level": "the valence band's top", "reaction": "Ti_Si(0) + F_i(+1) → Ti_Si–F_i(+1)", "binding_eV": {"HSE06": 1.29}}, {"fermi_level": "mid-gap", "reaction": "Ti_Si(0) + F_i(-1) → Ti_Si–F_i(-1)", "binding_eV": {"HSE06": 0.66}}, {"fermi_level": "the conduction band's bottom", "reaction": "Ti_Si(-1) + F_i(-1) → Ti_Si–F_i(-1) + e⁻", "binding_eV": {"HSE06": 0.53}}], "between_neutral_defects_in_HSE06": {"binding_eV": {"HSE06": 0.74}, "with_their_carriers_in_the_crystal": ["F_i(-1)"]}}, "stable_charges_in_HSE06": [1, -1], "charge_transition_levels": [{"transition": "(+1/-1)", "above_valence_band_eV": {"HSE06": 1.26, "r2SCAN": 0.8, "r2SCAN_in_the_large_cell": 0.81}, "below_conduction_band_in_HSE06_eV": 1.89}], "levels_of_metastable_charges_between": [{"transition": "(+1/0)", "above_valence_band_eV": {"HSE06": 2.42}, "below_conduction_band_in_HSE06_eV": 0.72}, {"transition": "(0/-1)", "above_valence_band_eV": {"HSE06": 0.09}, "below_conduction_band_in_HSE06_eV": 3.05}], "parts_alone": {"Ti_Si": {"stable_charges_in_HSE06": [0, -1], "charge_transition_levels": [{"transition": "(0/-1)", "above_valence_band_eV": {"HSE06": 3.02, "r2SCAN": 2.75, "r2SCAN_in_the_large_cell": 2.72}, "below_conduction_band_in_HSE06_eV": 0.12}]}, "F_i": {"stable_charges_in_HSE06": [1, -1], "charge_transition_levels": [{"transition": "(+1/-1)", "above_valence_band_eV": {"HSE06": 0.94, "r2SCAN": 0.5, "r2SCAN_in_the_large_cell": 0.51}, "below_conduction_band_in_HSE06_eV": 2.2}]}}, "states": [{"method": "HSE06, with r²SCAN's change to the finer mesh in its energy", "charge": 1, "stable_for_fermi_levels_eV": [0.0, 1.26], "net_spin_μB": 0, "structure": "One F lies 0.90 Å from a 4-fold site of Si, with 1 C at 1.42 Å and 1 Ti at 1.86 Å. One Ti lies 0.96 Å from a 4-fold site of Si, with 1 F at 1.86 Å, 4 C at 1.98 to 2.11 Å and 3 Si at 2.55 Å. Those two atoms are 1.86 Å apart.", "energy_eV": {"HSE06": -2667.412}, "of_which_Kumagai_Oba_correction_eV": 0.271, "nearest_atoms": ["F 0.01 -0.01 0.93", "Ti -0.01 0.01 -0.93", "C -0.01 0.02 2.35", "C -1.71 1.00 -0.72", "C -0.01 -1.96 -0.73", "C 1.70 1.00 -0.72", "C -0.01 0.01 -3.04", "Si 1.59 -0.91 2.68", "Si -1.61 -0.91 2.67", "Si 1.68 0.99 -2.57", "Si -1.69 0.98 -2.58", "Si -0.01 -1.93 -2.58", "Si -0.01 1.86 2.67"]}, {"method": "HSE06, with r²SCAN's change to the finer mesh in its energy", "charge": 0, "stable_for_fermi_levels_eV": null, "net_spin_μB": 1, "structure": "One F lies 0.97 Å from a 4-fold site of Si, with 1 C at 1.42 Å and 1 Ti at 1.87 Å. One Ti lies 0.92 Å from a 4-fold site of Si, with 1 F at 1.87 Å, 4 C at 1.99 to 2.20 Å and 3 Si at 2.53 to 2.58 Å. Those two atoms are 1.87 Å apart. Its largest moments, in μB, are 0.65 on Ti.", "energy_eV": {"HSE06": -2664.988}, "of_which_Kumagai_Oba_correction_eV": 0}, {"method": "HSE06, with r²SCAN's change to the finer mesh in its energy", "charge": -1, "stable_for_fermi_levels_eV": [1.26, 3.14], "net_spin_μB": 0, "structure": "One Ti lies on a 4-fold site of Si, with 1 F at 1.91 Å and 4 C at 2.02 to 2.05 Å. One F lies between the sites, with 2 Si at 1.88 Å, 1 Ti at 1.91 Å and 6 C at 2.26 to 2.34 Å. Those two atoms are 1.91 Å apart.", "energy_eV": {"HSE06": -2664.901}, "of_which_Kumagai_Oba_correction_eV": 0.043, "nearest_atoms": ["Ti 0.78 0.45 -0.33", "F -0.78 -0.45 0.33", "Si -2.31 0.43 -0.31", "Si -0.78 -2.22 -0.31", "C 2.43 1.40 -0.99", "C -0.87 1.45 -1.03", "C 0.82 0.47 1.72", "C 0.83 -1.48 -1.03", "C -2.37 0.48 1.63", "C -0.77 -2.29 1.63", "C -2.38 -1.38 -1.01", "Si -2.31 -1.34 2.21", "Si -0.78 1.34 2.23", "Si 0.77 -1.35 2.23"], "next_state_found": {"method": "HSE06, with r²SCAN's change to the finer mesh in its energy", "higher_by_eV": {"HSE06": 0.21}, "net_spin_μB": 0, "structure": "One Ti lies on a 4-fold site of Si, with 4 C at 2.01 to 2.06 Å and 1 F at 2.14 Å. One F lies between the sites, with 3 Si at 1.90 to 2.13 Å, 1 Ti at 2.14 Å and 6 C at 2.19 to 2.45 Å. Those two atoms are 2.14 Å apart."}}, {"method": "HSE06, with r²SCAN's change to the finer mesh in its energy", "charge": -2, "stable_for_fermi_levels_eV": null, "net_spin_μB": 1, "structure": "One Ti lies on a 4-fold site of Si, with 1 F at 1.92 Å and 4 C at 2.08 to 2.11 Å. One F lies between the sites, with 2 Si at 1.86 to 1.87 Å, 1 Ti at 1.92 Å and 6 C at 2.26 to 2.38 Å. Those two atoms are 1.92 Å apart. Its largest moments, in μB, are 0.78 on Ti.", "energy_eV": {"HSE06": -2661.505}, "of_which_Kumagai_Oba_correction_eV": 0.418}], "search": {"charges_tried": [-3, -2, -1, 0, 1, 2, 3], "r2SCAN_relaxations_in_the_small_cell": 426, "r2SCAN_relaxations_in_the_main_cell": 31, "HSE06_relaxations": 8}, "host_crystal": {"lattice": "relaxed in r²SCAN", "primitive_cell_Å": ["3.0775 0.0000 0.0000", "-1.5388 2.6652 0.0000", "0.0000 0.0000 10.0765"], "atoms_Å": ["Si 0.0000 0.0000 10.0762", "Si 0.0000 0.0000 5.0380", "Si 0.0000 1.7768 2.5194", "Si 1.5388 0.8884 7.5577", "C 0.0000 0.0000 1.8885", "C 0.0000 0.0000 6.9268", "C 0.0000 1.7768 4.4143", "C 1.5388 0.8884 9.4526"], "static_permittivity_in_r2SCAN_xx_yy_zz": [9.7, 9.7, 10.4], "supercells": {"small": {"atoms": 96, "nearest_image_Å": 10.7}, "main": {"atoms": 160, "nearest_image_Å": 12.3, "matrix": [[0, 4, 0], [2, -1, -1], [-5, -2, 0]], "k_point": [0.188, 0.145, 0.25]}, "large": {"atoms": 320, "nearest_image_Å": 15.9}}}, "run_times": ["search of many r²SCAN relaxations, four at a time, in the small cell, 10 runs (96 to 97 atoms): 654 to 1,334 s each on 16 vCPUs (AMD EPYC).", "r²SCAN relaxation, in the main cell, 32 runs: 28 to 123 s each on 8 vCPUs (AMD EPYC, Intel Xeon).", "HSE06 band edges, in the primitive cell (8 atoms): 8 s on 32 vCPUs (AMD EPYC).", "r²SCAN band edges, in the primitive cell, 2 runs (8 atoms): 6 to 10 s each on 32 vCPUs (AMD EPYC).", "HSE06 relaxation, in the main cell, 9 runs: 5 to 14 s each on one H100.", "r²SCAN single point, in the main cell on 2×2×2 k-points, 20 runs: 24 to 112 s each on 16 vCPUs (AMD EPYC).", "r²SCAN single point, in the main cell, 7 runs: 21 to 56 s each on 8 vCPUs (AMD EPYC).", "r²SCAN relaxation, in the large cell: 31 s on 32 vCPUs (AMD EPYC).", "r²SCAN relaxation, in the large cell, 2 runs: 4 to 5 s each on one H100."]}